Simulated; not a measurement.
{"formula": "ZrRu3C", "space_group": "Pm-3m", "property": "surface energy and work function", "of": {"face": "(1 0 0)", "terminations": ["ZrRu, with Ru2C at 2.04 Å beneath it as cut", "Ru2C, with ZrRu at 2.04 Å beneath it as cut"]}, "method": {"name": "r²SCAN on a slab", "program": "dft", "known_error": "In our r²SCAN tests, work functions were 0.2 eV too low on average and up to 0.7 (37 faces of 16 crystals), and five elements' mean surface energies within 21% of measurement; compounds' are untested."}, "notes": ["The surface stress is rough: in our test on one face of a metal, it went from 0.8 to 1.9 N/m with the mesh and the thickness.", "The cut breaks 24.1 Ru–Ru (2.88 Å), 24.1 Zr–Ru (2.88 Å) and 6.0 Ru–C (2.04 Å) bonds per nm², for the two new faces together.", "The slab's two sides differ, so its energy and stress are their means, and any pair of numbers is in the order of the terminations.", "The slab is bare and stoichiometric. A learned potential (PET-OMat) chose its cut and starting positions, from which r²SCAN relaxed it, with its middle held. A reconstruction may have been missed, and no other thickness was tried."], "values": {"mean_surface_energy_J_per_m2": 2.58, "work_function_eV": [4.43, 5.02], "mean_tensile_surface_stress_averaged_over_directions_N_per_m": 2.9, "outer_atoms_move_out_from_slab_middle_A": [{"Zr": -0.12, "Ru": -0.07}, {"Ru": -0.13, "C": 0.1}]}, "structure": {"cell": {"a": 4.072}, "sites": [["Zr", "1a", 0, 0, 0], ["Ru", "3c", 0, 0.5, 0.5], ["C", "1b", 0.5, 0.5, 0.5]], "relaxed_in": "r²SCAN", "starting_structure": "a calculated one from the Materials Project", "slab": {"atoms": 20, "thickness_A": 16.3, "surface_cell": {"a": 4.07, "b": 4.07, "gamma": 90.0}}}, "ground_state": {"method": "r²SCAN", "program": "dft", "energy_above_hull_meV_per_atom": 30, "magnetic_order": "none"}, "run_times": {"this_property": ["The learned potential PET-OMat, first guess at the structure, which DFT may not use (5 atoms): 6 s on 4 vCPUs (Intel Xeon).", "The learned potential PET-OMat, screening and relaxations of candidate slabs, 3 runs (at most 112 atoms): from 22 s (1 face) to 91 s (7 faces) on 16 vCPUs (Intel Xeon), summing to 2.4 min.", "r²SCAN relaxation in a fixed cell, 5 runs (cell with vacuum): from 18 s (20 atoms, 81 k-points, 5 steps) to 1.8 min (60 atoms, 28 k-points, 7 steps) on 16 vCPUs (AMD EPYC), summing to 4.2 min.", "r²SCAN single point, 7 runs: from 18 s (20 atoms, 196 k-points, cell with vacuum) to 98 s (60 atoms, 60 k-points, cell with vacuum) on 16 vCPUs (AMD EPYC), summing to 5.2 min.", "r²SCAN single point, 3 runs (5 atoms): from 19 s (3,136 k-points) to 34 s (2,800 k-points) on 4 vCPUs (AMD EPYC), summing to 87 s.", "Together these used 3.3 vCPU-hours.", "These runs were for 5 cuts of its faces together."]}}